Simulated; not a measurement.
{"formula": "SrMn2Ge2", "space_group": "I4/mmm", "property": "orbital make-up of the electronic states", "method": {"name": "r²SCAN, with Löwdin's projections of the states", "program": "our DFT code", "known_error": "In our tests on 61 crystals, our DFT code and VASP agreed within 0.05 eV on a centre and 1 point on a share nine times in ten, but another choice of orbitals often changes a share by 10 to 60% of itself, and typically moves a centre by 0.1 eV, or by 0.3 for an early metal's d and 0.7 for a metal's p."}, "notes": ["Our DFT code projects the states on free atoms' orbitals, made orthogonal by Löwdin's method, and our own script averages over energy, so counts and shares are approximate.", "A shell's centre is the mean energy of the middle 80% of its filled states, over all its element's atoms, and its marks are the means around their 10% and 90% points. Its count includes its share of the bonds, so a formally empty shell has one too.", "Energies are from the Fermi level, and states are counted down to −12 eV, or −17 for Ge 4s and Ge 4p. A shell may have gaps between its marks, so its centre is a mean and needn't be a level. Weight in a distant band can pull a mark far out, and the centre too.", "Densities of states are of both spins, and are converged to about 5%, except beside narrow peaks and in dips. Those at the Fermi level are averaged over about 0.1 eV, so beside a steep edge they take in its tail.", "The rest of the states lies in shells that aren't named, such as most elements' outer s, or in no orbital, as between the atoms. Most metals' empty p shells aren't projected on, so their neighbours' counts and shares take in part of that weight.", "The empty d shell of Sr is projected on for the shares, and not for the counts.", "The d shell of Sr is wide enough to take in part of the neighbours' states, so its weight at the Fermi level can be too high.", "The remaining notes are on the crystal's structure and ground state.", "r²SCAN can give a metal moments that are too large, or that the real one lacks, and can choose the wrong order.", "r²SCAN's large moments on Mn made several metals' volumes over 5% too large in our tests."], "values": {"filled_shells": {"Mn 3d": {"electrons_per_atom": 5.6, "centre_eV": -3.31, "lower_mark_eV": -4.3, "upper_mark_eV": -1.4}, "Ge 4s": {"electrons_per_atom": 1.6, "centre_eV": -8.94, "lower_mark_eV": -10.2, "upper_mark_eV": -4.8}, "Ge 4p": {"electrons_per_atom": 3.7, "centre_eV": -2.78, "lower_mark_eV": -5.2, "upper_mark_eV": -1.0}}, "states_at_the_fermi_level_per_eV_per_atom": 0.18, "mean_states_per_eV_per_atom_in_ranges_from_the_fermi_level": {"−1.5 to 0 eV": 0.42, "−0.3 to 0 eV": 0.17, "0 to 0.3 eV": 0.39, "0 to 1.5 eV": 0.61}, "shares_at_the_fermi_level_percent": {"Mn 3d": 51, "Ge 4p": 24, "Sr 4d": 13, "Ge 4s": 2, "the rest": 10}, "states_at_the_fermi_level_per_eV_per_atom_of_its_element": {"Sr 4d": 0.11, "Mn 3d": 0.23, "Ge 4s": 0.011, "Ge 4p": 0.11}}, "structure": {"cell": {"a": 4.32, "c": 10.85}, "sites": [["Sr", "2a", 0, 0, 0], ["Mn", "4d", 0, 0.5, 0.25], ["Ge", "4e", 0, 0, 0.3785]], "relaxed_in": "r²SCAN", "starting_structure": "a calculated one from the Materials Project"}, "ground_state": {"method": "r²SCAN", "program": "our DFT code", "energy_above_hull_meV_per_atom": 0, "magnetic_order": "antiferromagnetic"}, "notes_on_the_results": {"notes": ["Within 1.5 eV of the Fermi level the density of states, per eV and atom and averaged over about 0.1 eV, is highest (1.50) at the upper end of that range. Within 1.5 eV of the Fermi level it is lowest (0.15) at −0.05 eV."]}, "run_times": {"this_property": ["Our DFT code, r²SCAN single point with density of states, 2 runs (5 atoms, 9×9×9 k-mesh, 16×16×16 k-mesh for the density of states, spin-polarised): 31 to 36 s each on 16 vCPUs (AMD EPYC).", "Of these, the runs added for the analysis of the shells (methods run: r²SCAN) used 9.6 vCPU-minutes.", "Of these, the runs added for the analysis of the Fermi level (methods run: r²SCAN) used 8.3 vCPU-minutes.", "A calculation may also rest on runs that weren't added for it."]}}